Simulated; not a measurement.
{"series": "Mo in place of Al at the interfaces of RuAl (CsCl type)", "what_changes": "the other material or the faces that meet", "about": "These values are gathered from the members' own records, and the series may have further members that aren't given here. A pair of members is compared in the methods that have both. The methods disagree on it if two put it in opposite orders, each by more than any stated margin, and it's otherwise too close to tell if one is within that margin. Signs are counted likewise. A percentage is null where the mean size is within the margin. Agreement between methods doesn't show that they're right.", "quantities": [{"quantity": "segregation energy, in eV: the guest's lowest form at the interface less its lowest in the bulk, so negative where it's bound", "methods_and_checks": ["r²SCAN relaxations, from a learned potential's search, with the other methods as single points on those structures, scaled to their own lattices. They're at 0 K, with one guest in a small periodic cell. A guest is kept to its named sort of site, in the bulk too, though it may prefer another. In our tests on 6 cases at interfaces, twice the area moved the lowest segregation energy by 0.04 eV on average (8% of the mean size, and at most 0.11 eV), and the change in the work of separation by 0.07 eV on average (8% of the mean size, and at most 0.18 eV). Harder searches on other potentials found a form over 0.05 eV lower, in the bulk or at the interface, in none of 20 random cases, and on the faces in 4 of 20. None of those tests had a compound wire or SiO2. Too few measurements could be compared to pass or fail our segregation energies at interfaces. Against the only one, a loosely measured enthalpy at Al's interface with Al₂O₃, r²SCAN bound the guest too weakly, by 57% of the measured size."], "members": [{"member": "coincidence interface of RuAl(110) with Ta-terminated WC-type TaN(0001)", "r²SCAN": 0.09, "PBEsol": 0.06, "RPBE": 0.06}, {"member": "coincidence interface of RuAl(110) with O-terminated α-quartz SiO2(0001)", "note": "In r²SCAN, at the interface, the final single point has forces of up to 0.25 eV/Å, so the form may lie somewhat lower. In r²SCAN and RPBE, at the interface, the cell without the guest is magnetic, which may be an artefact. The clean interface already has Ru on sites of the crystal's Al (2.4 to 2.6 Å from the plane). Sites here are named by their atoms in the clean cell. So a guest or vacancy in such an atom's place is really on the other sublattice, and its binding includes that antisite's removal, while the other element in its place restores the crystal's order.", "r²SCAN": 0.49, "PBEsol": 0.41, "RPBE": 0.42}], "agreement": {"margin": 0.05, "all methods": {"on_each_member's_sign": {"agree": 2, "disagree": 0}, "on_each_pair's_order": {"agree": 1, "disagree": 0}}, "PBEsol against r²SCAN": {"on_each_member's_sign": {"agree": 2, "disagree": 0}, "on_each_pair's_order": {"agree": 1, "disagree": 0}, "mean_difference": -0.055, "mean_absolute_difference_as_percent_of_the_mean_size": 19.0, "mean_absolute_difference_in_changes_between_members_as_percent_of_their_mean_size": 12.5}, "RPBE against r²SCAN": {"on_each_member's_sign": {"agree": 2, "disagree": 0}, "on_each_pair's_order": {"agree": 1, "disagree": 0}, "mean_difference": -0.05, "mean_absolute_difference_as_percent_of_the_mean_size": 17.2, "mean_absolute_difference_in_changes_between_members_as_percent_of_their_mean_size": 10.0}}}, {"quantity": "change in the ideal work of separation, in eV for each guest, when the interface is parted into two free faces, with the guest on the face of the wire", "methods_and_checks": ["r²SCAN relaxations, from a learned potential's search, with the other methods as single points on those structures, scaled to their own lattices. They're at 0 K, with one guest in a small periodic cell. A guest is kept to its named sort of site, in the bulk too, though it may prefer another. In our tests on 6 cases at interfaces, twice the area moved the lowest segregation energy by 0.04 eV on average (8% of the mean size, and at most 0.11 eV), and the change in the work of separation by 0.07 eV on average (8% of the mean size, and at most 0.18 eV). Harder searches on other potentials found a form over 0.05 eV lower, in the bulk or at the interface, in none of 20 random cases, and on the faces in 4 of 20. None of those tests had a compound wire or SiO2. This sort missed its lab check, of the sign of a guest's effect on adhesion. With the guest in the lowest form that counted on either face, r²SCAN (in some cases r²SCAN+rVV10) had the right sign in 12 of 13 cases where it lowers a measured adhesion, and in 6 of 11 where it raises one (3 of 11 before we found values on oxides' faces unsound, and stopped counting them). With the guest kept on the wire's face those were 9 of 13 and 9 of 11. Most of the measurements are loose, and a bare face can be far more reactive than a real one."], "members": [{"member": "coincidence interface of RuAl(110) with Ta-terminated WC-type TaN(0001)", "note": "In r²SCAN, on the faces, the program questioned a state or an energy (lower_energy_magnetic_state). In r²SCAN, on the faces, the cell without the guest is magnetic, which may be an artefact. The clean RuAl parts more easily within itself, so this isn't where the joint would break, and its own atoms may also gain by staying on the other face.", "r²SCAN": -0.22, "PBEsol": -0.2, "RPBE": -0.18}, {"member": "coincidence interface of RuAl(110) with O-terminated α-quartz SiO2(0001)", "note": "In r²SCAN, at the interface, the final single point has forces of up to 0.25 eV/Å, so the form may lie somewhat lower. In r²SCAN and RPBE, at the interface, the cell without the guest is magnetic, which may be an artefact. In r²SCAN and RPBE, on the faces, the cell without the guest is magnetic, which may be an artefact. The clean RuAl parts more easily within itself, so this isn't where the joint would break, and its own atoms may also gain by staying on the other face. So its faces are metastable, and the value of a guest that disturbs them is unsure by up to about 1.3 eV. The bare oxygen-rich face is far more reactive than a real one, and the lowest way of pairing its oxygens wasn't searched for. The clean interface already has Ru on sites of the crystal's Al (2.4 to 2.6 Å from the plane). Sites here are named by their atoms in the clean cell. So a guest or vacancy in such an atom's place is really on the other sublattice, and its binding includes that antisite's removal, while the other element in its place restores the crystal's order.", "r²SCAN": 0.02, "PBEsol": 0.04, "RPBE": 0.02}], "agreement": {"margin": 0.05, "all methods": {"on_each_member's_sign": {"agree": 1, "disagree": 0, "too_close_to_tell": 1}, "on_each_pair's_order": {"agree": 1, "disagree": 0}}, "PBEsol against r²SCAN": {"on_each_member's_sign": {"agree": 1, "disagree": 0, "too_close_to_tell": 1}, "on_each_pair's_order": {"agree": 1, "disagree": 0}, "mean_difference": 0.02, "mean_absolute_difference_as_percent_of_the_mean_size": 16.7, "mean_absolute_difference_in_changes_between_members_as_percent_of_their_mean_size": 0.0}, "RPBE against r²SCAN": {"on_each_member's_sign": {"agree": 1, "disagree": 0, "too_close_to_tell": 1}, "on_each_pair's_order": {"agree": 1, "disagree": 0}, "mean_difference": 0.02, "mean_absolute_difference_as_percent_of_the_mean_size": 16.7, "mean_absolute_difference_in_changes_between_members_as_percent_of_their_mean_size": 16.7}}}]}